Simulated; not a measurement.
{"formula": "BiGa2OF7", "space_group": "Imm2", "property": "dielectric response", "method": {"name": "r²SCAN perturbation theory, at 0 K", "program": "dft", "known_error": "In our tests of r²SCAN on salts of Pb or Bi, without spin–orbit coupling, the static permittivity was typically 17% from the measured one and up to 68% (12 crystals), and no electronic permittivity under 10 was compared with a measurement."}, "notes": ["r²SCAN can greatly overstate the polar distortion of a salt of Pb or Bi, and the frequencies and the static permittivity may then be well off.", "The indices and the reflectance, at normal incidence, hold well below the gap and above the vibrations, and the polarisability is by Clausius and Mossotti's relation. A single permittivity is a mean over directions, and the single index and the reflectance follow from the mean electronic permittivity. The principal indices are listed lowest first, and the birefringence is their spread.", "Tensors have x along a and y in the plane of a and b, and a Born tensor is that of the atom at its site's listed position, with a row for each direction of the field. An element's sites are numbered in the structure's order.", "The listed frequencies are harmonic, at Γ and transverse, with each degenerate set given once. Stability away from Γ wasn't calculated.", "The static permittivity is for a cell that keeps its shape, so it leaves out any part from a piezoelectric strain.", "The remaining notes are on the crystal's structure and ground state.", "With spin–orbit coupling a gap in r²SCAN is usually too narrow, so it needn't be nearer the real one than the gap without."], "caution": "Some of these results are doubtful; see the notes after them.", "structure": {"cell": {"a": 5.9, "b": 7.218, "c": 7.317}, "sites": [["Bi", "2a", 0, 0, 0], ["Ga", "4c", 0.2466, 0, 0.4572], ["O", "2a", 0, 0, 0.2912], ["F", "2a", 0, 0, 0.6398], ["F", "2b", 0, 0.5, 0.1263], ["F", "2b", 0, 0.5, 0.7893], ["F", "8e", 0.2498, 0.2396, 0.9799]], "relaxed_in": "r²SCAN", "starting_structure": "a calculated one, made by putting other elements into a structure from the Materials Project or the Crystallography Open Database and relaxing it with the learned potential PET-OMat"}, "values": {"static_permittivity": 8.16, "electronic_permittivity": 2.6, "ionic_permittivity": 5.56, "refractive_index": 1.61, "principal_refractive_indices": [1.584, 1.621, 1.629], "birefringence": 0.045, "reflectance_below_the_gap": 0.055, "electronic_polarisability_Å3_per_formula_unit": 12.9, "static_permittivity_tensor": [[6.5, 0, 0], [0, 10.8, 0], [0, 0, 7.17]], "electronic_permittivity_tensor": [[2.51, 0, 0], [0, 2.65, 0], [0, 0, 2.63]], "born_charges_e": [{"site": "Bi", "mean": 4.04, "tensor": [[3.19, 0, 0], [0, 4.79, 0], [0, 0, 4.13]]}, {"site": "Ga", "mean": 3.22, "tensor": [[3.4, 0, 0.15], [0, 3.46, 0], [0.31, 0, 2.79]]}, {"site": "O", "mean": -1.97, "tensor": [[-1.7, 0, 0], [0, -0.97, 0], [0, 0, -3.25]]}, {"site": "F1", "mean": -1.43, "tensor": [[-1.36, 0, 0], [0, -0.7, 0], [0, 0, -2.24]]}, {"site": "F2", "mean": -0.97, "tensor": [[-1.21, 0, 0], [0, -0.81, 0], [0, 0, -0.89]]}, {"site": "F3", "mean": -1.05, "tensor": [[-1.49, 0, 0], [0, -0.73, 0], [0, 0, -0.92]]}, {"site": "F4", "mean": -1.26, "tensor": [[-1.06, -0.84, 0.09], [-0.63, -2.12, 0.15], [0.14, 0.33, -0.6]]}], "infrared_active_frequencies_cm-1": [28, 79, 96, 103, 138, 186, 187, 203, 217, 235, 267, 280, 284, 302, 306, 328, 352, 354, 380, 418, 450, 451, 466, 504, 574, 676], "permittivity_that_each_adds": [0.1, 0.01, 0.85, 0.02, 0.78, 0.0, 0.85, 0.0, 0.07, 0.67, 0.0, 0.11, 0.21, 0.14, 0.12, 0.25, 0.01, 0.02, 0.17, 0.24, 0.12, 0.5, 0.19, 0.03, 0.02, 0.07], "other_optical_frequencies_cm-1": [138, 160, 282, 489], "highest_polar_longitudinal_frequency_cm-1": 717}, "ground_state": {"method": "r²SCAN", "program": "dft", "energy_above_hull_meV_per_atom": 66, "magnetic_order": "none"}, "notes_on_the_results": {"notes": ["Of the 5.56 that the ions add to the mean permittivity, 0.85 comes from the vibration at 96 cm⁻¹ (kinetic energy 59% F and 34% Bi), 0.85 from that at 187 cm⁻¹ (79% F and 14% Bi) and 0.78 from that at 138 cm⁻¹ (53% F and 43% Bi). The polar vibrations' mean frequency, weighted by what each adds and taken over inverse squares, is 169 cm⁻¹. That leaves out those under 79 cm⁻¹, which together add only 0.10.", "The lowest optical vibration's kinetic energy is 93% F, and the highest one's 75% O and 23% F.", "The lowest vibration at Γ, at 28 cm⁻¹, is too near zero to tell whether the crystal would distort.", "The stiffness against its softest strain is too small, or too uncertain, to tell whether the structure is mechanically stable.", "The remaining notes are on the crystal's structure and ground state.", "Without spin–orbit coupling, a wide gap in r²SCAN of an oxide of Bi is typically within about 10% of the measured edge of absorption."]}, "run_times": {"this_property": ["r²SCAN DFPT Γ-point phonons, permittivity and Born charges with their ground state (11 atoms, 4×4×4 k-mesh, further k-points of its own for the field's response): 53 s on 16 vCPUs (Intel Xeon)."]}}